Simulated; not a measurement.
{"formula": "TlCdAlF6", "space_group": "Imma", "property": "Bader charges", "method": {"name": "r²SCAN, with Bader's analysis of the density", "program": "our DFT code", "known_error": "In our tests on over 100 crystals, our DFT code's and VASP's mean charges of an element differed by 0.01 e in the median, and by about 0.3 e at most, in perchlorates, where our DFT code's match a calculation with all the electrons."}, "notes": ["Sites are numbered by element in the order of the structure's list, and are given only where an element's atoms differ by 0.05 e or more.", "A Bader charge is not an oxidation state: in a salt it's usually smaller, and in an alloy it also counts how the atoms share the space.", "Our own script averages the atoms' charges, and gives any maximum of the density on a bond between two like atoms of a non-metal or metalloid to those atoms.", "The values leave out spin–orbit coupling.", "The remaining notes are on the crystal's structure and ground state.", "Without spin–orbit coupling, the gap in r²SCAN of a halide of Tl or Pb is typically about 10% too narrow.", "With spin–orbit coupling a gap in r²SCAN is usually too narrow, so it needn't be nearer the real one than the gap without."], "values": {"mean_charges_e": {"Tl": 0.92, "Cd": 1.52, "Al": 2.64, "F": -0.85}, "charges_of_unlike_sites_e": {"F1": -0.9, "F2": -0.77, "F3": -0.85}, "mean_basin_volumes_Å3": {"Tl": 31.0, "Cd": 14.2, "Al": 3.0, "F": 14.1}}, "structure": {"cell": {"a": 7.173, "b": 7.473, "c": 9.928}, "sites": [["Tl", "4e", 0, 0.25, 0.6031], ["Cd", "4a", 0, 0, 0], ["Al", "4c", 0.25, 0.25, 0.25], ["F", "4e", 0, 0.25, 0.2347], ["F", "4e", 0, 0.25, 0.8883], ["F", "16j", 0.2412, 0.0806, 0.3781]], "relaxed_in": "r²SCAN", "starting_structure": "a calculated one from the Alexandria database"}, "ground_state": {"method": "r²SCAN", "program": "our DFT code", "energy_above_hull_meV_per_atom": 12, "magnetic_order": "none"}, "run_times": {"this_property": ["Our DFT code, r²SCAN single point with Bader charges (18 atoms, 144 k-points): 18 s on 4 vCPUs (AMD EPYC)."]}}